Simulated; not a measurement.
{"formula": "GdZr2F11", "space_group": "Ibam", "property": "relaxed structure and formation energy", "method": {"name": "r²SCAN", "program": "dft", "known_error": "On oxides and halides in our tests, it missed measured formation enthalpies by 0.07 eV per atom and volumes by 1% on average. Its competing phases and elements may have used any of our builds. Put on one zero, their energies agreed within 0.13 meV per atom in nine of ten, but about one magnetic run in fifty ended in another state."}, "notes": ["A learned potential took the relaxation's first steps, and DFT finished it. No distortion of lower symmetry was looked for, except any that an order of spins or orbitals brings, so the crystal may be unstable against one.", "The hull is built from a list of measured and predicted phases of these elements, in the same method. Most of those were relaxed by a learned potential and then loosely by DFT, which in a few left the potential's cell as it was.", "In our tests the cohesive energies of 22 transition metals missed by 0.4 eV per atom on average, and a compound carries its elements' errors in proportion.", "A label such as F1 counts that element's sites, in the structure's order.", "The formation energy is relative to ferromagnetic hcp Gd, ω-Zr (lower in r²SCAN than its usual form) and F₂ molecules.", "Our list of phases has no other structure of this formula, so none was compared.", "The gap of a halide in r²SCAN is typically 25 to 35% too narrow, by our tests.", "r²SCAN can choose the wrong magnetic order, or give one to a crystal that really has none."], "caution": "Some of these results are doubtful; see the notes after them.", "structure": {"cell": {"a": 7.766, "b": 9.983, "c": 10.731}, "sites": [["Gd", "4a", 0, 0, 0.25], ["Zr", "8j", 0.1355, 0.3188, 0], ["F", "4d", 0.5, 0, 0], ["F", "8j", 0.129, 0.7181, 0], ["F", "16k", 0.1018, 0.1822, 0.1389], ["F", "16k", 0.2311, 0.0757, 0.3685]], "relaxed_in": "r²SCAN", "before_relaxation": {"source": "a guess, made by putting other elements into another crystal's structure, and relaxing or resizing it with learned potentials", "space_group": "Ibam", "cell": {"a": 7.736, "b": 9.933, "c": 10.828}, "sites": [["Gd", "4a", 0, 0, 0.25], ["Zr", "8j", 0.136, 0.3186, 0], ["F", "4d", 0.5, 0, 0], ["F", "8j", 0.1291, 0.718, 0], ["F", "16k", 0.1008, 0.182, 0.1385], ["F", "16k", 0.2317, 0.076, 0.368]]}}, "values": {"formation_energy_eV_per_atom": -4.141, "energy_above_hull_meV_per_atom": 9, "cohesive_energy_eV_per_atom": 5.93, "band_gap_eV": 6.41, "gap_is_direct": false, "least_direct_gap_eV": 6.46, "density_g_per_cm3": 4.38, "volume_Å3_per_atom": 14.86, "magnetic_order": "ferromagnetic", "kind_of_order_is_decided_in_this_method": false, "net_moment_μB_per_formula_unit": 7.0, "dimensions_of_bonding": 3, "is_polar": false, "nearest_neighbours_Å": {"Zr–F": 2.04, "Gd–F": 2.31}, "neighbours": {"Gd": "8 F (4 at 2.31 and 4 at 2.33 Å) [GdF₈ square antiprism]", "Zr": "7 F (4 at 2.04 and 3 at 2.09 Å)", "F1": "2 Zr at 2.09 Å (180° apart)", "F2": "2 Zr at 2.09 Å (161° apart)", "F3": "1 Zr at 2.04 Å and 1 Gd at 2.31 Å", "F4": "1 Zr at 2.04 Å and 1 Gd at 2.33 Å"}, "lowest_mixture_of_other_formulas": [{"formula": "ZrF4", "space_group": "P2_1/c", "share_of_atoms": 0.714, "formation_energy_eV_per_atom": -4.045, "structure_is_from": "the Materials Project"}, {"formula": "GdF3", "space_group": "Pnma", "share_of_atoms": 0.286, "formation_energy_eV_per_atom": -4.412, "structure_is_by_analogy": true}], "energy_above_that_mixture_meV_per_atom": 9}, "notes_on_the_results": {"notes": ["The lowest orders that were compared lie within 1 meV per magnetic atom of each other, so in this method the crystal would order only below about 10 K, if at all, unless other pairs of spins couple more strongly.", "Through its 8 F, Gd shares corners with 8 Zr. Through its 7 F, Zr shares corners with 4 Gd and 3 Zr.", "The relaxed crystal is itself among the listed phases, one built by analogy with a form of CeZr₂F₁₁.", "The magnetic order is undecided, since the lowest states are too close to rank with confidence.", "The band gap runs from the top of the valence bands at the zone-boundary point k = (0, 0, 1) in the majority spin to the bottom of the conduction bands at the zone-boundary point k = (0.5, 0.5, 0) in the other. The least direct gap within one spin lies at a point near k = (0.71, 0, 0). Here k is in the reciprocal axes of the conventional cell."]}, "run_times": {"relaxation_and_ground_state": ["The learned potential PET-OMat, first guess at the structure, which DFT may not use (28 atoms): 8 s on 4 vCPUs (AMD EPYC).", "r²SCAN single point, 5 runs (28 atoms, spin-polarised): from 29 s to 46 s (both of those: 3×3×3 k-mesh, light settings) on 4 vCPUs (Intel Xeon), summing to 2.9 min.", "r²SCAN single point, 7 runs (spin-polarised): from 10 s to 53 s (both of those: 28 atoms, 96 k-points) on 16 vCPUs, summing to 2.5 min.", "r²SCAN relaxation (28 atoms, 3×3×3 k-mesh, spin-polarised, 5 steps): 25 s on 16 vCPUs (Intel Xeon).", "r²SCAN single point with band energies, 2 runs (28 atoms, 96 k-points, spin-polarised): 11 s (bands at 17 k-points) and 61 s (bands at 47 k-points) on 16 vCPUs.", "Together these used 78 vCPU-minutes."]}}